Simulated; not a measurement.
{"formula": "AsTeSe", "space_group": "C2/m", "property": "band gap under pressure", "method": {"name": "r²SCAN+rVV10, from cells of slightly less and more volume with the shape and atoms relaxed, at 0 K", "program": "dft", "known_error": "In our tests of r²SCAN on nine mostly stiff crystals without moments, the gap's dE/d ln V was on average 1.0 eV from the measured one and its dE/dP 7 meV per GPa, though a soft crystal's error per GPa can be many times that."}, "notes": ["Its molecules, chains or layers are only weakly bound to one another, so the modulus, and any slope per GPa, is rough.", "The remaining notes are on the crystal's structure and ground state.", "The ground state's two gaps alone don't show whether spin–orbit coupling has inverted the bands.", "With spin–orbit coupling a gap in r²SCAN+rVV10 is usually too narrow, unless the bands are inverted, so it needn't be nearer the real one than the gap without."], "caution": "Some of these results are doubtful; see the notes after them.", "structure": {"cell": {"a": 11.079, "b": 3.993, "c": 7.98, "beta": 106.28}, "sites": [["As", "4i", 0.1272, 0, 0.3415], ["Te", "4i", 0.373, 0, 0.9167], ["Se", "4i", 0.3496, 0, 0.4028]], "relaxed_in": "r²SCAN+rVV10", "starting_structure": "a calculated one from the Alexandria database"}, "values": {"gap_slope_with_pressure_meV_per_GPa": -229, "gap_slope_with_log_volume_eV": 5.1, "least_direct_gap_slope_with_log_volume_eV": 5.1, "hydrostatic_bulk_modulus_GPa": 22.3}, "ground_state": {"method": "r²SCAN+rVV10", "program": "dft", "energy_above_hull_meV_per_atom": 38, "band_gap_eV": 0.33, "band_gap_with_spin_orbit_eV": 0.15, "magnetic_order": "none"}, "notes_on_the_results": {"notes": ["With 1% less and more volume (steps of 0.01 in ln V), and the shape and atoms relaxed, the pressure changes by +0.24 and −0.21 GPa, which is a bulk modulus of 22.3 GPa. Each 1% of volume changes a by 0.61%, b by 0.17% and c by 0.43%, and the angles too.", "The r²SCAN+rVV10 gap changes by −51 meV when squeezed and by +51 meV when stretched, so dE/d ln V is 5.10 eV and dE/dP is −229.2 meV per GPa.", "The gap stays direct, so the least direct gap has nearly the same slope.", "Spin–orbit coupling more than halves the gap in r²SCAN+rVV10, so these values, which leave it out, may be far off.", "The remaining notes are on the crystal's structure and ground state.", "In r²SCAN+rVV10, a gap as narrow as this crystal's is often half the real one, or less."]}, "run_times": {"this_property": ["r²SCAN+rVV10 relaxation in a fixed cell, 9 runs (6 atoms, 240 k-points): from 7 s (1 step) to 22 s (6 steps) on 16 vCPUs (AMD EPYC), summing to 2.0 min.", "r²SCAN+rVV10 single point with band energies, 3 runs (6 atoms, 144 k-points): from 14 s to 15 s (both of those: bands at 66 k-points) on 4 vCPUs (AMD EPYC), summing to 44 s.", "Together these used 34 vCPU-minutes."]}}